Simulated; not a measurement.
{"formula": "C9H12INO3", "space_group": "P2_1", "property": "band gap", "method": {"name": "HSE06, without phonons or spin–orbit coupling, but for the values that name the coupling", "program": "dft", "known_error": "In our tests on crystals of molecules or rare-gas atoms, HSE06's gap was 2 to 4.6 eV narrower than our G₀W₀'s and 3.8 narrower than one measured band gap, though 0.3 above one edge of absorption."}, "notes": ["HSE06's band edges were sought on its k-mesh, at points where the ground state's bands lie at or near their edges, and where its own levels pointed to a narrower gap. So a place that symmetry doesn't fix is usually taken from those bands, and is only rough.", "The change that spin–orbit coupling makes to the gap is from HSE06 made self-consistent with it.", "Coordinates of k are in the reciprocal axes of the conventional cell."], "values": {"band_gap_eV": 4.72, "gap_type": "indirect, but nearly direct", "valence_top_at": "zone-boundary point k = (0.5, 0, 0)", "conduction_bottom_at": "near k = (0.3, 0, −0.5)", "least_direct_gap_eV": 4.74, "least_direct_gap_at": "near k = (0.4, 0, 0.33)", "band_gap_with_spin_orbit_eV": 4.62, "gap_type_with_spin_orbit": "indirect", "least_direct_gap_with_spin_orbit_eV": 4.66}, "structure": {"cell": {"a": 6.143, "b": 5.253, "c": 16.278, "beta": 96.08}, "sites": [["C", "2a", 0.0081, 0, 0.1163], ["C", "2a", 0.042, 0.299, 0.2303], ["C", "2a", 0.1242, 0.1891, 0.1621], ["C", "2a", 0.1587, 0.7135, 0.7475], ["C", "2a", 0.1578, 0.5146, 0.2774], ["C", "2a", 0.1922, 0.4206, 0.8606], ["C", "2a", 0.2085, 0.4631, 0.3706], ["C", "2a", 0.2767, 0.5245, 0.7921], ["C", "2a", 0.4252, 0.3209, 0.3897], ["H", "2a", 0.0739, 0.9178, 0.0631], ["H", "2a", 0.0526, 0.6836, 0.2705], ["H", "2a", 0.0794, 0.3461, 0.3925], ["H", "2a", 0.0515, 0.7757, 0.418], ["H", "2a", 0.2275, 0.7979, 0.6951], ["H", "2a", 0.2797, 0.2531, 0.1435], ["H", "2a", 0.2786, 0.6842, 0.4766], ["H", "2a", 0.287, 0.2071, 0.5616], ["H", "2a", 0.3096, 0.4724, 0.6003], ["H", "2a", 0.3005, 0.8469, 0.3902], ["H", "2a", 0.3086, 0.5633, 0.2507], ["H", "2a", 0.433, 0.4643, 0.7738], ["O", "2a", 0.2049, 0.3663, 0.5656], ["O", "2a", 0.4218, 0.9239, 0.5651], ["O", "2a", 0.4353, 0.1053, 0.3565], ["N", "2a", 0.2112, 0.7064, 0.4166], ["I", "2a", 0.371, 0.1385, 0.9307]], "relaxed_in": "r²SCAN+rVV10", "starting_structure": "a measured one from the Crystallography Open Database"}, "ground_state": {"method": "r²SCAN+rVV10", "program": "dft", "energy_above_hull_meV_per_atom": 173, "band_gap_eV": 3.92, "band_gap_with_spin_orbit_eV": 3.84, "magnetic_order": "none"}, "notes_on_the_results": {"notes": ["At their nearest, the two edges' k-points lie 0.27 Å⁻¹ apart."]}, "run_times": {"this_property": ["HSE06 single point with band energies, 2 runs (52 atoms): 34 s (8 k-points, bands at 3 k-points) and 59 s (12 k-points, bands at 8 k-points) on 16 vCPUs.", "HSE06+SOC single point with band energies (52 atoms, 8 k-points, bands at 3 k-points): 4.8 min on 32 vCPUs (Intel Xeon).", "Together these used 3.0 vCPU-hours."]}}